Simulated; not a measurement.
{"guest": "Cu", "face": "Ta(110)", "about": "Cu in place of Ta, from the face inwards. That bears on whether it gathers at the face of a growing film of Ta, or is buried in it.", "method": "Plane-wave PAW DFT in VASP 6.6.1, with its usual datasets at 450 eV. rev-vdW-DF2 made the structures, from the proposals of the learned potential PET-MAD. RPBE, BEEF-vdW and r²SCAN+rVV10 are single points on those, with all lengths scaled to each one's own lattice. The face is an ideal one, in a small cell with no other defect, and energies are electronic unless they say otherwise. The slab is Ta48, 11.6 Å thick with its lowest 16 atoms held, in a cell of 0.62 nm² by 25.2 Å. Its k-mesh is 3×3 for structures and 4×4 shifted for energies, which are extrapolated from a Gaussian smearing of 0.2 eV, and have a dipole correction. The slab's runs have no spin, and each state was tested for a magnet from one start in rev-vdW-DF2. Against rev-vdW-DF2's, lengths are +1.2% in RPBE, +0.7% in BEEF-vdW, +0.1% in r²SCAN+rVV10. The guest is counted from solid Cu, and the atom that it replaces from solid Ta.", "search": "One Ta atom was replaced in each of 3 of its planes. At each site, PET-MAD relaxed 32 starts up to 1.5 Å off the site, and DFT the lowest one or two that stayed within 2.4 Å of it and left the other atoms on theirs. Any structure in which whole planes of the film had slid was set aside, even if lower, since these values are for the unfaulted film. The guest may be lower between the atoms, on top of the face, or where a neighbour has filled the site, none of which is sought here, and nor is any barrier.", "known_errors": ["Our check against measurements, mostly quoted ones, had only lone atoms in pure metals, with no halogen and only two on a lattice site. It added the interstitials' zero-point energies. For the deepest H's energy against the enthalpy of solution in the bulk, in 14 cases (H), rev-vdW-DF2 was off by a mean 0.11 eV (24% of their mean size), and by 21% in the changes between them, which met our mark. The first figure is 42% in RPBE, 52% in BEEF-vdW and 23% in r²SCAN+rVV10. For the face's state against the deepest, beside the enthalpy of segregation, in 15 cases (C, S, Si and H), rev-vdW-DF2 was off by a mean 0.29 eV (23% of their mean size), and by 56% in the changes between them, which missed our mark. The first figure is 25% in RPBE, 25% in BEEF-vdW and 30% in r²SCAN+rVV10. Those on a lattice site were off by 0.70 eV (50%) and 0.75 eV (79%), against measurements that we had marked beforehand as weak.", "In random samples, the differences between a case's states and tops moved by a mean 0.01 eV (1% of their mean size) and at most 0.10 eV, in 174 cases, with two more k-points each way in rev-vdW-DF2. Lone atoms' formation energies then moved by a mean 0.01 eV (1% of their mean size) and at most 0.14 eV, in 171 cases. The Bader charges' grid wasn't tested.", "Our DFT code, a second code with its own datasets, differed on the energies between states and tops by a mean 0.02 eV (1% of their mean size) and at most 0.14 eV, in 122 cases, and in r²SCAN+rVV10 by a mean 0.02 eV (1% of their mean size) and at most 0.15 eV, in 122 cases. It didn't repeat the formation energies.", "On lattice sites, a larger slab moved those differences in rev-vdW-DF2 by a mean 0.11 eV (13% of their mean size) and at most 0.53 eV, in 18 cases, and the formation energies by a mean 0.09 eV (5% of their mean size) and at most 0.59 eV, in 20 cases.", "Between the atoms, a larger slab moved those differences in rev-vdW-DF2 by a mean 0.08 eV (4% of their mean size) and at most 0.37 eV, in 9 cases, and the formation energies by a mean 0.05 eV (4% of their mean size) and at most 0.20 eV, in 9 cases.", "With three times the starts, on the same potential, 1 of 119 states and 1 of 15 tops were new or over 0.05 eV lower."], "sites": [{"site_under_the_outermost_atoms_Å": 0.0, "the_guest_lies": "in the site", "formation_energy_eV": {"rev-vdW-DF2": 0.05, "RPBE": 0.0, "BEEF-vdW": 0.0, "r²SCAN+rVV10": 0.11, "range": "0.11 eV, of values near zero", "signs": "too near zero to tell"}, "energy_over_that_at_4.6_Å_eV": {"rev-vdW-DF2": -0.57, "RPBE": -0.62, "BEEF-vdW": -0.7, "r²SCAN+rVV10": -0.6, "range": "0.13 eV, 21% of their mean size", "signs": "agree"}, "in_rev-vdW-DF2": {"move_off_the_site_Å": 0.14, "height_over_the_clean_face's_outermost_atoms_Å": -0.14, "nearest_neighbours_Å": {"Ta": [2.67, 2.67, 2.88, 2.88, 2.88, 2.88, 3.16, 3.16]}, "bader_charge_e": -0.63, "largest_move_of_a_film_atom_Å": 0.05, "it_and_its_neighbours_Å": "Cu 0.00 0.00 -0.14; Ta -1.37 0.97 -2.22; Ta 1.37 -0.97 -2.22; Ta -2.72 -0.96 -0.05; Ta 0.00 2.88 -0.05; Ta 0.01 -2.88 -0.05; Ta 2.72 0.96 -0.05; Ta -1.36 -1.93 -2.24; Ta 1.36 1.93 -2.24"}}, {"site_under_the_outermost_atoms_Å": 2.2, "the_guest_lies": "in the site", "formation_energy_eV": {"rev-vdW-DF2": 0.92, "RPBE": 0.92, "BEEF-vdW": 0.98, "r²SCAN+rVV10": 1.01, "range": "0.09 eV, 9% of their mean size", "signs": "agree"}, "energy_over_that_at_4.6_Å_eV": {"rev-vdW-DF2": 0.31, "RPBE": 0.3, "BEEF-vdW": 0.28, "r²SCAN+rVV10": 0.3, "range": "0.03 eV, 10% of their mean size", "signs": "agree"}, "in_rev-vdW-DF2": {"move_off_the_site_Å": 0.15, "height_over_the_clean_face's_outermost_atoms_Å": -2.4, "nearest_neighbours_Å": {"Ta": [2.75, 2.75, 2.77, 2.78, 2.82, 2.82, 2.82, 2.82, 3.21, 3.22, 3.33, 3.33]}, "bader_charge_e": -0.64, "largest_move_of_a_film_atom_Å": 0.14, "it_and_its_neighbours_Å": "Cu 0.00 0.00 -2.40; Ta 1.34 -0.95 -4.60; Ta -1.34 0.95 -4.60; Ta -1.30 0.92 -0.13; Ta 1.30 -0.92 -0.13; Ta 0.00 -2.82 -2.25; Ta -2.66 -0.93 -2.25; Ta 2.66 0.94 -2.25; Ta 0.00 2.82 -2.25; Ta -1.35 -1.91 -4.60; Ta 1.35 1.92 -4.60; Ta 2.72 -1.92 -2.29; Ta -2.72 1.92 -2.29"}}, {"site_under_the_outermost_atoms_Å": 4.6, "the_guest_lies": "in the site", "formation_energy_eV": {"rev-vdW-DF2": 0.61, "RPBE": 0.62, "BEEF-vdW": 0.7, "r²SCAN+rVV10": 0.71, "range": "0.10 eV, 15% of their mean size", "signs": "agree"}, "in_rev-vdW-DF2": {"move_off_the_site_Å": 0.01, "height_over_the_clean_face's_outermost_atoms_Å": -4.59, "nearest_neighbours_Å": {"Ta": [2.83, 2.83, 2.85, 2.85, 2.85, 2.85, 2.86, 2.86, 3.28, 3.28, 3.32, 3.32, 3.32, 3.32]}, "bader_charge_e": -0.68, "largest_move_of_a_film_atom_Å": 0.07, "it_and_its_neighbours_Å": "Cu 0.00 0.00 -4.59; Ta -1.34 0.95 -2.29; Ta 1.34 -0.95 -2.29; Ta -0.01 2.84 -4.61; Ta 2.69 0.94 -4.61; Ta -2.69 -0.94 -4.61; Ta 0.01 -2.85 -4.61; Ta -1.34 0.95 -6.93; Ta 1.34 -0.95 -6.93; Ta -1.35 -1.91 -2.29; Ta 1.35 1.91 -2.29; Ta -2.71 1.92 -4.61; Ta 2.71 -1.92 -4.61; Ta 1.35 1.91 -6.94; Ta -1.35 -1.91 -6.94"}}], "run_times": ["rev-vdW-DF2 single points on a crystal at several volumes in VASP, 2 runs (1 atoms): 398 to 406 s each on 16 vCPUs (AMD EPYC).", "RPBE single points on a crystal at several volumes in VASP, 2 runs (1 atoms): 24 to 25 s each on 16 vCPUs (AMD EPYC).", "BEEF-vdW single points on a crystal at several volumes in VASP, 2 runs (1 atoms): 333 to 386 s each on 16 vCPUs (AMD EPYC).", "r²SCAN+rVV10 single points on a crystal at several volumes in VASP, 2 runs (1 atoms): 81 to 97 s each on 16 vCPUs (AMD EPYC).", "a search with the learned potential PET-MAD, 4 runs (48 atoms): 24 to 51 s each on 16 vCPUs (AMD EPYC, Intel Xeon).", "rev-vdW-DF2 relaxation of a slab in VASP, with the learned potential PET-MAD choosing the steps, 5 runs (48 atoms): 746 to 1,411 s each on 16 vCPUs (AMD EPYC, Intel Xeon).", "rev-vdW-DF2 single point on a slab in VASP, with Bader's charges by critic2, 4 runs (48 atoms): 385 to 681 s each on 16 vCPUs (AMD EPYC, Intel Xeon).", "RPBE, BEEF-vdW and r²SCAN+rVV10 single points on a slab in VASP, 4 runs (48 atoms): 2,018 to 3,509 s each on 16 vCPUs (AMD EPYC).", "rev-vdW-DF2 test for spin in VASP, 4 runs (48 atoms): 1,242 to 1,739 s each on 16 vCPUs (AMD EPYC, Intel Xeon)."]}